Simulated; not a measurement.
{"series": "recombinative desorption, as the site's atoms change (reaction: CH₃* + H* → CH₄(g); crystal: Ge; face: (110); cover of the other sites: H; site: two bonded surface atoms)", "what_changes": "the site's atoms", "about": "These values are gathered from the members' own records, and the series may have further members that aren't given here. A pair of members is compared in the methods that have both. The methods disagree on it if two put it in opposite orders, each by more than any stated margin, and it's otherwise too close to tell if one is within that margin. Signs are counted likewise. A percentage is null where the mean size is within the margin. Agreement between methods doesn't show that they're right.", "quantities": [{"quantity": "the barrier from the lowest earlier minimum on the surface to the saddle, in eV", "methods_and_checks": ["Plane-wave PAW DFT on slabs in the DFT code, with no zero-point terms. A learned potential proposed the structures, r²SCAN+rVV10 converged them, and any other method is a single point on those. This sort of step missed our check against measurements. Against 6 measured barriers to the desorption of H₂ from Si, Ge and diamond, and of HCl and HBr from Ge, with zero-point terms added and the lowest of our mechanisms for each, r²SCAN+rVV10 was off by 0.33 eV on average (15% of their mean size), and too high in 4. On the same structures the error was 0.34 eV (15%) in HSE06-D3(BJ), 0.43 eV (19%) in rev-vdW-DF2, 0.49 eV (21%) in RPBE. Of 8 differences over 0.3 eV between those cases, r²SCAN+rVV10 had the right sign in 8, and was off by 0.63 eV (39%) on average. Most of the references rest on desorption peaks with an assumed prefactor, and are uncertain by about 15%. The largest misses, on diamond, are each for one mechanism. RPBE has no dispersion term, so can put a state that dispersion binds, as it does a large adsorbed molecule, far too high. The methods' agreement is therefore also counted without it. A value “on a cluster” is a hybrid's on the slab, corrected to the named method on a cluster that is cut from it, and so isn't independent of that hybrid's."], "members": [{"member": "at two bonded surface atoms (Ge–CH₃ and Ge–H)", "note": "Its own record lists a doubt.", "r²SCAN+rVV10": 2.55, "CCSD(T) on a cluster": 2.81, "HSE06-D3(BJ)": 2.61, "rev-vdW-DF2": 2.27, "RPBE": 2.33, "ωB97M-V on a cluster": 2.84}, {"member": "at two bonded surface atoms (Ge–CH₃ and Sn–H)", "note": "Its own record lists a doubt.", "r²SCAN+rVV10": 2.13, "CCSD(T) on a cluster": 2.35, "HSE06-D3(BJ)": 2.2, "rev-vdW-DF2": 1.84, "RPBE": 1.91, "ωB97M-V on a cluster": 2.43}], "agreement": {"margin": 0.03, "all methods but CCSD(T) on a cluster and RPBE and ωB97M-V on a cluster": {"on_each_member's_sign": {"agree": 2, "disagree": 0}, "on_each_pair's_order": {"agree": 1, "disagree": 0}}, "all methods": {"on_each_member's_sign": {"agree": 2, "disagree": 0}, "on_each_pair's_order": {"agree": 1, "disagree": 0}}, "HSE06-D3(BJ) against r²SCAN+rVV10": {"on_each_member's_sign": {"agree": 2, "disagree": 0}, "on_each_pair's_order": {"agree": 1, "disagree": 0}, "mean_difference": 0.065, "mean_absolute_difference_as_percent_of_the_mean_size": 2.8, "mean_absolute_difference_in_changes_between_members_as_percent_of_their_mean_size": 2.4}, "rev-vdW-DF2 against r²SCAN+rVV10": {"on_each_member's_sign": {"agree": 2, "disagree": 0}, "on_each_pair's_order": {"agree": 1, "disagree": 0}, "mean_difference": -0.285, "mean_absolute_difference_as_percent_of_the_mean_size": 12.2, "mean_absolute_difference_in_changes_between_members_as_percent_of_their_mean_size": 2.4}, "CCSD(T) on a cluster against r²SCAN+rVV10": {"on_each_member's_sign": {"agree": 2, "disagree": 0}, "on_each_pair's_order": {"agree": 1, "disagree": 0}, "mean_difference": 0.24, "mean_absolute_difference_as_percent_of_the_mean_size": 10.3, "mean_absolute_difference_in_changes_between_members_as_percent_of_their_mean_size": 9.5}, "RPBE against r²SCAN+rVV10": {"on_each_member's_sign": {"agree": 2, "disagree": 0}, "on_each_pair's_order": {"agree": 1, "disagree": 0}, "mean_difference": -0.22, "mean_absolute_difference_as_percent_of_the_mean_size": 9.4, "mean_absolute_difference_in_changes_between_members_as_percent_of_their_mean_size": 0.0}, "ωB97M-V on a cluster against r²SCAN+rVV10": {"on_each_member's_sign": {"agree": 2, "disagree": 0}, "on_each_pair's_order": {"agree": 1, "disagree": 0}, "mean_difference": 0.295, "mean_absolute_difference_as_percent_of_the_mean_size": 12.6, "mean_absolute_difference_in_changes_between_members_as_percent_of_their_mean_size": 2.4}}}, {"quantity": "the largest rise on the whole way from the reactants to the products, any desorption included, in eV", "methods_and_checks": ["Plane-wave PAW DFT on slabs in the DFT code, with no zero-point terms. A learned potential proposed the structures, r²SCAN+rVV10 converged them, and any other method is a single point on those. This sort of step missed our check against measurements. Against 6 measured barriers to the desorption of H₂ from Si, Ge and diamond, and of HCl and HBr from Ge, with zero-point terms added and the lowest of our mechanisms for each, r²SCAN+rVV10 was off by 0.33 eV on average (15% of their mean size), and too high in 4. On the same structures the error was 0.34 eV (15%) in HSE06-D3(BJ), 0.43 eV (19%) in rev-vdW-DF2, 0.49 eV (21%) in RPBE. Of 8 differences over 0.3 eV between those cases, r²SCAN+rVV10 had the right sign in 8, and was off by 0.63 eV (39%) on average. Most of the references rest on desorption peaks with an assumed prefactor, and are uncertain by about 15%. The largest misses, on diamond, are each for one mechanism. RPBE has no dispersion term, so can put a state that dispersion binds, as it does a large adsorbed molecule, far too high. The methods' agreement is therefore also counted without it. A value “on a cluster” is a hybrid's on the slab, corrected to the named method on a cluster that is cut from it, and so isn't independent of that hybrid's."], "members": [{"member": "at two bonded surface atoms (Ge–CH₃ and Ge–H)", "note": "Its own record lists a doubt.", "r²SCAN+rVV10": 2.55, "CCSD(T) on a cluster": 2.81, "HSE06-D3(BJ)": 2.61, "rev-vdW-DF2": 2.27, "RPBE": 2.33, "ωB97M-V on a cluster": 2.84}, {"member": "at two bonded surface atoms (Ge–CH₃ and Sn–H)", "note": "Its own record lists a doubt.", "r²SCAN+rVV10": 2.13, "CCSD(T) on a cluster": 2.35, "HSE06-D3(BJ)": 2.2, "rev-vdW-DF2": 1.84, "RPBE": 1.91, "ωB97M-V on a cluster": 2.43}], "agreement": {"margin": 0.03, "all methods but CCSD(T) on a cluster and RPBE and ωB97M-V on a cluster": {"on_each_member's_sign": {"agree": 2, "disagree": 0}, "on_each_pair's_order": {"agree": 1, "disagree": 0}}, "all methods": {"on_each_member's_sign": {"agree": 2, "disagree": 0}, "on_each_pair's_order": {"agree": 1, "disagree": 0}}, "HSE06-D3(BJ) against r²SCAN+rVV10": {"on_each_member's_sign": {"agree": 2, "disagree": 0}, "on_each_pair's_order": {"agree": 1, "disagree": 0}, "mean_difference": 0.065, "mean_absolute_difference_as_percent_of_the_mean_size": 2.8, "mean_absolute_difference_in_changes_between_members_as_percent_of_their_mean_size": 2.4}, "rev-vdW-DF2 against r²SCAN+rVV10": {"on_each_member's_sign": {"agree": 2, "disagree": 0}, "on_each_pair's_order": {"agree": 1, "disagree": 0}, "mean_difference": -0.285, "mean_absolute_difference_as_percent_of_the_mean_size": 12.2, "mean_absolute_difference_in_changes_between_members_as_percent_of_their_mean_size": 2.4}, "CCSD(T) on a cluster against r²SCAN+rVV10": {"on_each_member's_sign": {"agree": 2, "disagree": 0}, "on_each_pair's_order": {"agree": 1, "disagree": 0}, "mean_difference": 0.24, "mean_absolute_difference_as_percent_of_the_mean_size": 10.3, "mean_absolute_difference_in_changes_between_members_as_percent_of_their_mean_size": 9.5}, "RPBE against r²SCAN+rVV10": {"on_each_member's_sign": {"agree": 2, "disagree": 0}, "on_each_pair's_order": {"agree": 1, "disagree": 0}, "mean_difference": -0.22, "mean_absolute_difference_as_percent_of_the_mean_size": 9.4, "mean_absolute_difference_in_changes_between_members_as_percent_of_their_mean_size": 0.0}, "ωB97M-V on a cluster against r²SCAN+rVV10": {"on_each_member's_sign": {"agree": 2, "disagree": 0}, "on_each_pair's_order": {"agree": 1, "disagree": 0}, "mean_difference": 0.295, "mean_absolute_difference_as_percent_of_the_mean_size": 12.6, "mean_absolute_difference_in_changes_between_members_as_percent_of_their_mean_size": 2.4}}}, {"quantity": "the reaction energy, in eV", "methods_and_checks": ["Plane-wave PAW DFT on slabs in the DFT code, with no zero-point terms. A learned potential proposed the structures, r²SCAN+rVV10 converged them, and any other method is a single point on those. This sort of step missed our check against measurements. Against 6 measured barriers to the desorption of H₂ from Si, Ge and diamond, and of HCl and HBr from Ge, with zero-point terms added and the lowest of our mechanisms for each, r²SCAN+rVV10 was off by 0.33 eV on average (15% of their mean size), and too high in 4. On the same structures the error was 0.34 eV (15%) in HSE06-D3(BJ), 0.43 eV (19%) in rev-vdW-DF2, 0.49 eV (21%) in RPBE. Of 8 differences over 0.3 eV between those cases, r²SCAN+rVV10 had the right sign in 8, and was off by 0.63 eV (39%) on average. Most of the references rest on desorption peaks with an assumed prefactor, and are uncertain by about 15%. The largest misses, on diamond, are each for one mechanism. RPBE has no dispersion term, so can put a state that dispersion binds, as it does a large adsorbed molecule, far too high. The methods' agreement is therefore also counted without it. A value “on a cluster” is a hybrid's on the slab, corrected to the named method on a cluster that is cut from it, and so isn't independent of that hybrid's."], "members": [{"member": "at two bonded surface atoms (Ge–CH₃ and Ge–H)", "note": "Its own record lists a doubt.", "r²SCAN+rVV10": 0.99, "CCSD(T) on a cluster": 1.07, "HSE06-D3(BJ)": 1.02, "rev-vdW-DF2": 0.59, "RPBE": 0.21, "ωB97M-V on a cluster": 1.09}, {"member": "at two bonded surface atoms (Ge–CH₃ and Sn–H)", "note": "Its own record lists a doubt.", "r²SCAN+rVV10": 0.56, "CCSD(T) on a cluster": 0.65, "HSE06-D3(BJ)": 0.62, "rev-vdW-DF2": 0.16, "RPBE": -0.24, "ωB97M-V on a cluster": 0.74}], "agreement": {"margin": 0.03, "all methods but CCSD(T) on a cluster and RPBE and ωB97M-V on a cluster": {"on_each_member's_sign": {"agree": 2, "disagree": 0}, "on_each_pair's_order": {"agree": 1, "disagree": 0}}, "all methods": {"on_each_member's_sign": {"agree": 1, "disagree": 1}, "on_each_pair's_order": {"agree": 1, "disagree": 0}}, "HSE06-D3(BJ) against r²SCAN+rVV10": {"on_each_member's_sign": {"agree": 2, "disagree": 0}, "on_each_pair's_order": {"agree": 1, "disagree": 0}, "mean_difference": 0.045, "mean_absolute_difference_as_percent_of_the_mean_size": 5.8, "mean_absolute_difference_in_changes_between_members_as_percent_of_their_mean_size": 7.0}, "rev-vdW-DF2 against r²SCAN+rVV10": {"on_each_member's_sign": {"agree": 2, "disagree": 0}, "on_each_pair's_order": {"agree": 1, "disagree": 0}, "mean_difference": -0.4, "mean_absolute_difference_as_percent_of_the_mean_size": 51.6, "mean_absolute_difference_in_changes_between_members_as_percent_of_their_mean_size": 0.0}, "CCSD(T) on a cluster against r²SCAN+rVV10": {"on_each_member's_sign": {"agree": 2, "disagree": 0}, "on_each_pair's_order": {"agree": 1, "disagree": 0}, "mean_difference": 0.085, "mean_absolute_difference_as_percent_of_the_mean_size": 11.0, "mean_absolute_difference_in_changes_between_members_as_percent_of_their_mean_size": 2.3}, "RPBE against r²SCAN+rVV10": {"on_each_member's_sign": {"agree": 1, "disagree": 1}, "on_each_pair's_order": {"agree": 1, "disagree": 0}, "mean_difference": -0.79, "mean_absolute_difference_as_percent_of_the_mean_size": 101.9, "mean_absolute_difference_in_changes_between_members_as_percent_of_their_mean_size": 4.7}, "ωB97M-V on a cluster against r²SCAN+rVV10": {"on_each_member's_sign": {"agree": 2, "disagree": 0}, "on_each_pair's_order": {"agree": 1, "disagree": 0}, "mean_difference": 0.14, "mean_absolute_difference_as_percent_of_the_mean_size": 18.1, "mean_absolute_difference_in_changes_between_members_as_percent_of_their_mean_size": 18.6}}}]}